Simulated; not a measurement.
{"formula": "YGa2", "space_group": "P6/mmm", "property": "a structure, formation energy and energy above competing phases from up to four learned potentials", "method": {"name": "a look by learned potentials, starting from the crystal as relaxed in r²SCAN", "program": "UPET 0.3.1; MACE 0.3.16; ASE 3.30", "run_in": "the learned potential PET-MAD", "as_run": ["Learned potentials relaxed the crystal again, with its symmetry kept, so the structure and all values here come from their relaxations and not from DFT's. They give no moments and no gap. This is PET-MAD's structure."], "in_general": "Up to four learned potentials, and not DFT, relax the crystal, its elements and its likeliest competing phases: PET-MAD 1.6 and PET-OMATPES, which learned r²SCAN, and PET-OMat and MACE-MPA-0, which learned PBE. The first that suits it gives the values. None has dispersion or tells magnetic orders apart. For nine in ten dense, nonmagnetic crystals, volume was within 1% of r²SCAN's, and energy above competing phases within 25 meV per atom. ASE relaxes each structure, and our own scripts compare their energies. A gas is taken as a solid, with a fixed correction to r²SCAN's gas in the potentials that learned that functional."}, "notes": ["potential | learned from | space group | volume (Å³ per atom) | formation energy (eV per atom) | height above the lowest mixture (meV per atom)", "Fixed settings of the potentials' relaxations of a crystal and its competing phases, unless a run says otherwise: BFGS moves the atoms and the cell together, in steps of up to 0.15 Å, until the forces are under 0.003 eV/Å or ten energies in a row lie within 0.04 meV per atom. It stops after 300 steps, or fewer in a cell of over 20 atoms, and has then settled only if its energy moved by under 2 meV per atom in the last fifth of those steps."], "values": {"volume_in_a_learned_potential_at_its_own_relaxed_structure_in_Å³_per_atom": 20.68, "formation_energy_in_a_learned_potential_at_its_own_relaxed_structures_in_eV_per_atom": -0.776, "energy_above_competing_phases_in_a_learned_potential_at_its_own_relaxed_structures_in_meV_per_atom": -60}, "structure": {"cell": {"a": 4.176, "c": 4.135}, "sites": [["Y", "1a", 0, 0, 0], ["Ga", "2d", "1/3", "2/3", 0.5]], "relaxed_in": "r²SCAN", "starting_structure": "a measured one from the Crystallography Open Database"}, "notes_on_the_results": {"notes": ["Learned potentials relaxed the crystal again, with its symmetry kept, so the structure and all values here come from their relaxations and not from DFT's. They give no moments and no gap. This is PET-MAD's structure.", "Relaxed YGa₂: space group P6/mmm, 3 atoms in the primitive cell, 20.68 Å³ per atom, 6.11 g/cm³", "{\"group\": \"P6/mmm\", \"cell\": {\"a\": 4.175, \"c\": 4.11}, \"sites\": [[\"Y\", \"1a\", 0, 0, 0], [\"Ga\", \"2d\", \"1/3\", \"2/3\", 0.5]]}", "Neighbours: Y has 12 Ga at 3.17 Å. Ga has 3 Ga at 2.41 Å and 6 Y at 3.17 Å.", "PET-MAD | r²SCAN | P6/mmm | 20.68 | −0.776 | −60", "PET-OMATPES | r²SCAN | P6/mmm | 20.82 | −0.784 | −62", "PET-OMat | PBE | P6/mmm | 21.14 | −0.654 | −25", "MACE-MPA-0 | PBE | P6/mmm | 21.16 | −0.675 | −37", "Each potential's energies are on its own scale. It relaxed the elements too, and the listed phases that were likeliest to compete: 6 compounds of other formulas. In PET-MAD the energy above these competing phases is −60 meV per atom, which is the height above the mixture.", "In PET-MAD, PET-OMat and MACE-MPA-0, the lowest mixture is 53% Y₃Ga₅ (structure by analogy, space group Pnma) and 47% Y₂Ga₅ (structure by analogy, space group C2/m), by atoms. In PET-OMATPES, it is 58% Y₂Ga₅ (structure by analogy, space group C2/m) and 42% Y₂Ga₃ (from Alexandria, space group Cmcm), by atoms.", "Relaxing the crystal took 4 steps in PET-MAD, 4 steps in PET-OMATPES (from PET-MAD's result), 8 steps in PET-OMat and 8 steps in MACE-MPA-0."]}, "run_times": {"this_calculation": ["The learned potentials MACE-MPA-0, PET-MAD, PET-OMat and PET-OMATPES, relaxation in each, 11 runs: from 16 s (3 atoms) to 48 s (32 atoms) on 4 vCPUs, summing to 5.2 min."]}}